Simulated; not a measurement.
{"formula": "C12H24MnN10O10", "space_group": "P-1", "property": "relaxed structure and formation energy", "method": {"name": "r²SCAN+rVV10", "program": "dft", "known_error": "On molecular and organic crystals with hydrogen in our tests, none with a Hubbard U, it put 14 formation energies 0.1 eV per atom below their measured enthalpies, and made volumes 5% too small, on average. Its competing phases and elements may have used any of our builds. Put on one zero, their energies agreed within 0.13 meV per atom in nine of ten, but about one magnetic run in fifty ended in another state."}, "notes": ["The hull is built from a list of measured and predicted phases of these elements, in the same method. Most of those were relaxed by a learned potential and then loosely by DFT, which in a few left the potential's cell as it was.", "In our tests the cohesive energies of 22 transition metals missed by 0.4 eV per atom on average, and a compound carries its elements' errors in proportion.", "The formation energy leaves out zero-point energy, which matters with so much hydrogen.", "The cohesive energy is relative to free atoms, and not to free molecules.", "An organic compound can lie far above the hull and still keep, since its bonds change only over high barriers.", "The groups are judged by their atoms' distances, and leave out bonds to metals.", "A label such as C1 counts that element's sites, in the structure's order.", "The formation energy is relative to antiferromagnetic δ-Mn (lower in r²SCAN+rVV10 than its usual form), graphite, O₂ molecules, N₂ molecules and H₂ molecules.", "Our list of phases has no other structure of this formula, so none was compared.", "Without a U, the gap in r²SCAN+rVV10 of a compound with moments on an open d shell can be several times too narrow.", "r²SCAN+rVV10 can choose the wrong magnetic order, or give one to a crystal that really has none."], "caution": "Some of these results are doubtful; see the notes after them.", "structure": {"cell": {"a": 7.588, "b": 7.551, "c": 9.66, "alpha": 77.11, "beta": 82.38, "gamma": 66.09}, "sites": [["Mn", "1a", 0, 0, 0], ["C", "2i", 0.1194, 0.5201, 0.7584], ["C", "2i", 0.2135, 0.5237, 0.5063], ["C", "2i", 0.2849, 0.0068, 0.3707], ["C", "2i", 0.355, 0.4279, 0.406], ["C", "2i", 0.4171, 0.2587, 0.6905], ["C", "2i", 0.4863, 0.7426, 0.5517], ["O", "2i", 0.0708, 0.0835, 0.7735], ["O", "2i", 0.0674, 0.675, 0.4792], ["O", "2i", 0.2152, 0.7072, 0.011], ["O", "2i", 0.2225, 0.095, 0.0437], ["O", "2i", 0.4464, 0.1871, 0.8174], ["N", "2i", 0.2563, 0.4294, 0.6475], ["N", "2i", 0.3686, 0.4718, 0.2621], ["N", "2i", 0.3796, 0.8006, 0.667], ["N", "2i", 0.4555, 0.8288, 0.4123], ["N", "2i", 0.4732, 0.6658, 0.7786], ["H", "2i", 0.0016, 0.1857, 0.6953], ["H", "2i", -0.0043, 0.4783, 0.7708], ["H", "2i", 0.0708, 0.6792, 0.727], ["H", "2i", 0.1799, 0.9851, 0.7273], ["H", "2i", 0.1796, 0.9711, 0.3284], ["H", "2i", 0.1913, 0.4726, 0.8578], ["H", "2i", 0.221, 0.0716, 0.464], ["H", "2i", 0.2662, 0.6311, 0.1044], ["H", "2i", 0.2826, 0.1453, 0.9567], ["H", "2i", 0.3244, 0.6816, 0.9399], ["H", "2i", 0.3311, 0.9925, 0.096], ["H", "2i", 0.3262, 0.1104, 0.2898]], "relaxed_in": "r²SCAN+rVV10", "before_relaxation": {"source": "a measured one from the Crystallography Open Database", "space_group": "P-1", "cell": {"a": 7.746, "b": 8.098, "c": 9.936, "alpha": 74.56, "beta": 80.1, "gamma": 63.53}, "sites": [["Mn", "1a", 0, 0, 0], ["C", "2i", 0.1214, 0.5113, 0.7521], ["C", "2i", 0.2161, 0.5225, 0.5025], ["C", "2i", 0.2841, 0.0045, 0.3779], ["C", "2i", 0.358, 0.4283, 0.4037], ["C", "2i", 0.4196, 0.2575, 0.6838], ["C", "2i", 0.4849, 0.7388, 0.5552], ["O", "2i", 0.065, 0.0744, 0.7758], ["O", "2i", 0.0718, 0.6707, 0.4756], ["O", "2i", 0.2103, 0.714, 0.013], ["O", "2i", 0.2275, 0.0733, 0.0351], ["O", "2i", 0.4447, 0.187, 0.8084], ["N", "2i", 0.2585, 0.4267, 0.6407], ["N", "2i", 0.371, 0.4732, 0.2615], ["N", "2i", 0.3774, 0.7975, 0.6675], ["N", "2i", 0.4533, 0.8258, 0.4172], ["N", "2i", 0.4711, 0.663, 0.7783], ["H", "2i", 0.001, 0.165, 0.712], ["H", "2i", 0.0305, 0.456, 0.7794], ["H", "2i", 0.0537, 0.6449, 0.718], ["H", "2i", 0.159, 0.996, 0.735], ["H", "2i", 0.1893, 0.9809, 0.3451], ["H", "2i", 0.1908, 0.4881, 0.8314], ["H", "2i", 0.2299, 0.0605, 0.4579], ["H", "2i", 0.255, 0.65, 0.0918], ["H", "2i", 0.273, 0.127, 0.9622], ["H", "2i", 0.301, 0.684, 0.95], ["H", "2i", 0.321, 0.983, 0.079], ["H", "2i", 0.322, 0.089, 0.305]]}}, "values": {"formation_energy_eV_per_atom": -0.517, "energy_above_hull_meV_per_atom": 164, "cohesive_energy_eV_per_atom": 4.53, "band_gap_eV": 1.97, "gap_is_direct": false, "least_direct_gap_eV": 2.0, "density_g_per_cm3": 1.76, "volume_Å3_per_atom": 8.64, "magnetic_order": "ferromagnetic", "kind_of_order_is_decided_in_this_method": false, "net_moment_μB_per_formula_unit": 5.0, "covalent_groups_of_non_metals_per_formula_unit": {"C6H6N5O2": 2, "H2O": 6}, "dimensions_of_bonding": 0, "is_polar": false, "nearest_neighbours_Å": {"O–H": 0.98, "C–H": 1.08, "C–O": 1.23, "N–N": 1.31, "C–N": 1.33, "Mn–O": 2.14}, "neighbours": {"Mn": "6 O (2 at 2.14 and 4 at 2.20 Å) [MnO₆ octahedron, angles 87 to 93°]", "C1 and C3": "3 H at 1.08 to 1.09 Å and 1 N at 1.46 to 1.47 Å", "C2": "1 O at 1.23 Å, 1 N at 1.40 Å and 1 C at 1.42 Å", "C4": "1 N at 1.36 Å and 2 C at 1.38 and 1.42 Å", "C5": "1 O at 1.23 Å and 2 N at 1.37 and 1.39 Å", "C6": "2 N at 1.33 and 1.36 Å and 1 C at 1.38 Å", "O1, O3 and O4": "2 H at 0.98 to 0.99 Å (104 to 108° apart) and 1 Mn at 2.14 to 2.20 Å", "O2 and O5": "1 C at 1.23 Å", "N1 and N4": "3 C at 1.36 to 1.47 Å", "N2 and N3": "1 N at 1.31 to 1.35 Å and 1 C at 1.33 to 1.36 Å (N–N–C 105 to 107°)", "N5": "2 N at 1.31 and 1.35 Å (112° apart)", "H1, H9 and H11": "1 O at 0.98 Å, facing 1 O at 1.77 to 1.84 Å (O–H···O 162 to 173°)", "H2, H3, H5, H6, H7 and H12": "1 C at 1.08 to 1.09 Å", "H4": "1 O at 0.99 Å, facing 1 N at 1.73 Å (O–H···N 173°)", "H8 and H10": "1 O at 0.99 Å, facing 1 N at 1.76 to 1.80 Å (O–H···N 165 to 174°)"}, "lowest_mixture_of_other_formulas": [{"formula": "NH4CH2O2N", "space_group": "Ibam", "share_of_atoms": 0.772, "formation_energy_eV_per_atom": -0.731, "structure_is_from": "the Materials Project"}, {"formula": "C", "share_of_atoms": 0.133}, {"formula": "N2", "space_group": "P4_2/mnm", "share_of_atoms": 0.035, "formation_energy_eV_per_atom": -0.047, "structure_is_from": "the Materials Project"}, {"formula": "MnCO3", "space_group": "R-3c", "share_of_atoms": 0.035, "formation_energy_eV_per_atom": -1.782, "structure_is_from": "the Materials Project"}, {"formula": "Mn3O4", "space_group": "I4_1/amd", "share_of_atoms": 0.025, "formation_energy_eV_per_atom": -2.125}], "energy_above_that_mixture_meV_per_atom": 164}, "measured": ["Measured at 298 K: a = 7.746 Å, b = 8.098 Å, c = 9.936 Å, α = 74.56°, β = 80.10° and γ = 63.53° (Inorganica Chimica Acta, 2009; COD 1500037). The relaxed volume is 8.2% smaller. In the measured cell, the relaxed fractional coordinates put every atom but H within 0.21 Å of its measured place, and every H within 0.40 Å. A measured place of H is often rough, above all where it was found with X-rays, which hardly see H and put it too near the atom that it is bonded to."], "notes_on_the_results": {"notes": ["DFT reaches this structure both by itself and after a learned potential has taken the relaxation's first steps. No distortion of lower symmetry was looked for, except any that an order of spins or orbitals brings, so the crystal may be unstable against one.", "Its volume ends 8% smaller and its cell's b ends 7% shorter than in the measured structure from which it began. The calculation leaves out thermal and zero-point expansion.", "The strongest bonds, judged by their lengths, form separate MnO₆H₁₂ and C₆H₆O₂N₅ groups, and the shortest contact between those is N–H at 1.73 Å. Between atoms other than H it is O–N at 2.72 Å.", "The magnetic order is undecided, since the lowest states are too close to rank with confidence. The spins lie 7.6 Å or more apart and hardly couple, so they would be paramagnetic at all but the lowest temperatures.", "The band gap runs from the top of the valence bands at the zone-boundary point k = (0.5, 0, 0) in the majority spin to the bottom of the conduction bands at the zone-boundary point k = (0, 0, 0.5) in the other. The least direct gap within one spin lies at the zone-boundary point k = (0, 0, 0.5). Here k is in the reciprocal axes of the conventional cell."]}, "run_times": {"relaxation_and_ground_state": ["The learned potential PET-OMat, first guess at the structure, which DFT may not use (57 atoms): 68 s on 4 vCPUs (Intel Xeon).", "r²SCAN+rVV10 single point, 24 runs (spin-polarised): from 8 s (57 atoms, 24 k-points, light settings) to 51 s (57 atoms, 90 k-points) on 16 vCPUs, summing to 7.9 min.", "r²SCAN+rVV10 relaxation, 9 runs (spin-polarised): from 15 s (57 atoms, 3×3×3 k-mesh, 2 steps) to 2.1 min (57 atoms, 90 k-points, 2 steps) on 16 vCPUs, summing to 7.8 min.", "r²SCAN+rVV10 single point with band energies, 2 runs (57 atoms, 90 k-points, spin-polarised): 39 s (bands at 29 k-points) and 61 s (bands at 108 k-points) on 16 vCPUs (AMD EPYC).", "Together these used 4.7 vCPU-hours."]}}